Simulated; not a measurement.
{"formula": "C14H19NO4S", "space_group": "P2_1", "property": "band gap", "method": {"name": "HSE06, without phonons or spin–orbit coupling, but for the values that name the coupling", "program": "dft", "known_error": "In our tests on crystals of molecules or rare-gas atoms, HSE06's gap was 2 to 4.6 eV narrower than our G₀W₀'s and 3.8 narrower than one measured band gap, though 0.3 above one edge of absorption."}, "notes": ["HSE06's band edges were sought on its k-mesh, at points where the ground state's bands lie at or near their edges, and where its own levels pointed to a narrower gap. So a place that symmetry doesn't fix is usually taken from those bands, and is only rough.", "Coordinates of k are in the reciprocal axes of the conventional cell."], "structure": {"cell": {"a": 6.029, "b": 13.215, "c": 8.597, "beta": 93.75}, "sites": [["C", "2a", -0.0085, 0, 0.2875], ["C", "2a", 0.109, 0.3688, 0.536], ["C", "2a", 0.0962, 0.8217, 0.4514], ["C", "2a", 0.1456, 0.7256, 0.5416], ["C", "2a", 0.1615, 0.4573, 0.6179], ["C", "2a", 0.1668, 0.6039, 0.1051], ["C", "2a", 0.1954, 0.9528, 0.272], ["C", "2a", 0.2468, 0.8639, 0.3532], ["C", "2a", 0.3, 0.8832, 0.7831], ["C", "2a", 0.306, 0.0385, 0.654], ["C", "2a", 0.3157, 0.3414, 0.9619], ["C", "2a", 0.3404, 0.6443, 1.0039], ["C", "2a", 0.3357, 0.3013, 0.1273], ["C", "2a", 0.4177, 0.7817, 0.8156], ["H", "2a", 0.075, 0.5426, 0.0449], ["H", "2a", 0.047, 0.5703, 0.7732], ["H", "2a", 0.0258, 0.7145, 0.6301], ["H", "2a", 0.1297, 0.6598, 0.4642], ["H", "2a", 0.0487, 0.6619, 0.1357], ["H", "2a", 0.1256, 0.7539, 0.9269], ["H", "2a", 0.1421, 0.3598, 0.9314], ["H", "2a", 0.1406, 0.0228, 0.6014], ["H", "2a", 0.2285, 0.336, 0.4616], ["H", "2a", 0.249, 0.5709, 0.2098], ["H", "2a", 0.279, 0.1595, 0.0937], ["H", "2a", 0.2976, 0.0854, 0.7576], ["H", "2a", 0.2744, 0.3581, 0.2055], ["H", "2a", 0.3216, 0.4933, 0.6076], ["H", "2a", 0.3148, 0.9859, 0.1978], ["H", "2a", 0.4079, 0.8285, 0.3441], ["H", "2a", 0.3698, 0.2855, 0.8789], ["H", "2a", 0.4135, 0.4104, 0.9507], ["H", "2a", 0.4082, 0.0733, 0.5692], ["O", "2a", 0.1198, 0.9029, 0.8294], ["O", "2a", 0.2009, 0.2147, 0.1451], ["O", "2a", 0.4155, 0.9444, 0.6971], ["O", "2a", 0.4791, 0.1001, 0.004], ["N", "2a", 0.2865, 0.7303, 0.9264], ["S", "2a", 0.427, 0.7108, 0.6303]], "relaxed_in": "r²SCAN+rVV10", "starting_structure": "a measured one from the Crystallography Open Database"}, "values": {"band_gap_eV": 4.88, "gap_type": "indirect", "valence_top_at": "near k = (0.4, 0, 0)", "conduction_bottom_at": "zone-boundary point k = (0.5, 0, −0.5)", "least_direct_gap_eV": 4.91, "least_direct_gap_at": "near k = (0.42, 0, 0.41)", "band_gap_with_spin_orbit_eV": 4.88}, "ground_state": {"method": "r²SCAN+rVV10", "program": "dft", "energy_above_hull_meV_per_atom": 162, "band_gap_eV": 3.87, "magnetic_order": "none"}, "notes_on_the_results": {"notes": ["Spin–orbit coupling doesn't change the gap in r²SCAN on this structure, and so is taken not to change HSE06's.", "The remaining notes are on the crystal's structure and ground state.", "Its volume ends 5% smaller than in the measured structure from which it began. The calculation leaves out thermal and zero-point expansion."]}, "run_times": {"this_property": ["HSE06 single point with band energies (78 atoms, 12 k-points, bands at 8 k-points): 89 s on 32 vCPUs (Intel Xeon).", "r²SCAN single point, 2 runs (78 atoms): 9 s (18 k-points) and 61 s (60 k-points) on 16 vCPUs.", "r²SCAN single point with band energies, 3 runs (78 atoms, 18 k-points): from 16 s (bands at 20 k-points) to 1.7 min (bands at 47 k-points) on 16 vCPUs, summing to 2.8 min.", "r²SCAN+SOC single point with band energies (78 atoms, 18 k-points, with a search for the band edges over many further k-points): 4.4 min on 16 vCPUs (Intel Xeon).", "Together these used 3.0 vCPU-hours.", "Of these, the runs added for a study of the band edges with spin–orbit coupling (methods run: r²SCAN, r²SCAN+SOC) used 2.2 vCPU-hours.", "A calculation may also rest on runs that weren't added for it."]}}